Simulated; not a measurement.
{"formula": "Sr2PdPt", "space_group": "P4/mmm", "property": "orbital make-up of the electronic states", "method": {"name": "r²SCAN, with Löwdin's projections of the states", "program": "our DFT code", "known_error": "In our tests on 61 crystals, our DFT code and VASP agreed within 0.05 eV on a centre and 1 point on a share nine times in ten, but another choice of orbitals often changes a share by 10 to 60% of itself, and typically moves a centre by 0.1 eV, or by 0.3 for an early metal's d and 0.7 for a metal's p."}, "notes": ["Our DFT code projects the states on free atoms' orbitals, made orthogonal by Löwdin's method, and our own script averages over energy, so counts and shares are approximate.", "A shell's centre is the mean energy of the middle 80% of its filled states, over all its element's atoms, and its marks are the means around their 10% and 90% points. Its count includes its share of the bonds, so a formally empty shell has one too.", "Energies are from the Fermi level, and states are counted down to −12 eV. A shell may have gaps between its marks, so its centre is a mean and needn't be a level. Weight in a distant band can pull a mark far out, and the centre too.", "Densities of states are of both spins, and are converged to about 5%, except beside narrow peaks and in dips. Those at the Fermi level are averaged over about 0.1 eV, so beside a steep edge they take in its tail.", "The rest of the states lies in shells that aren't named, such as most elements' outer s, or in no orbital, as between the atoms. Most metals' empty p shells aren't projected on, so their neighbours' counts and shares take in part of that weight.", "The empty d shell of Sr is projected on for the shares, and not for the counts.", "The d shell of Sr is wide enough to take in part of the neighbours' states, so its weight at the Fermi level can be too high.", "These states are calculated without spin–orbit coupling, which would split Pt 5d."], "structure": {"cell": {"a": 3.681, "c": 7.368}, "sites": [["Sr", "2g", 0, 0, 0.256], ["Pd", "1c", 0.5, 0.5, 0], ["Pt", "1d", 0.5, 0.5, 0.5]], "relaxed_in": "r²SCAN", "starting_structure": "a calculated one from the Alexandria database"}, "values": {"filled_shells": {"Pd 4d": {"electrons_per_atom": 9.7, "centre_eV": -2.21, "lower_mark_eV": -2.8, "upper_mark_eV": -1.7}, "Pt 5d": {"electrons_per_atom": 9.5, "centre_eV": -2.32, "lower_mark_eV": -3.0, "upper_mark_eV": -1.5}}, "states_at_the_fermi_level_per_eV_per_atom": 0.24, "mean_states_per_eV_per_atom_in_ranges_from_the_fermi_level": {"−1.5 to 0 eV": 0.48, "−0.3 to 0 eV": 0.22, "0 to 0.3 eV": 0.2, "0 to 1.5 eV": 0.38}, "shares_at_the_fermi_level_percent": {"Sr 4d": 46, "Pd 4d": 15, "Pt 5d": 9, "the rest": 30}, "states_at_the_fermi_level_per_eV_per_atom_of_its_element": {"Sr 4d": 0.22, "Pd 4d": 0.14, "Pt 5d": 0.088}}, "ground_state": {"method": "r²SCAN", "program": "our DFT code", "energy_above_hull_meV_per_atom": 83, "magnetic_order": "none"}, "notes_on_the_results": {"notes": ["Within 1.5 eV of the Fermi level the density of states, per eV and atom and averaged over about 0.1 eV, is highest (0.93) at the lower end of that range. Within 1.5 eV of the Fermi level it is lowest (0.17) at +0.30 eV.", "The remaining notes are on the crystal's structure and ground state.", "Another structure of this formula, one from Alexandria in space group P2_1/m, lies 76 meV per atom below the crystal."]}, "run_times": {"this_property": ["Our DFT code, r²SCAN single point with density of states, 2 runs (4 atoms, 500 k-points, 2,916-point k-mesh for the density of states): 37 s each on 4 vCPUs (Intel Xeon).", "Of these, the runs added for the analysis of the shells (methods run: r²SCAN) used 2.5 vCPU-minutes.", "Of these, the runs added for the analysis of the Fermi level (methods run: r²SCAN) used 2.5 vCPU-minutes.", "A calculation may also rest on runs that weren't added for it."]}}